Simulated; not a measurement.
{"formula": "PdPtSb6", "space_group": "C2/m", "property": "plasma frequency and Fermi velocity", "method": {"name": "r²SCAN+rVV10", "program": "The DFT code and BoltzTraP2 26.3.1", "known_error": "In our tests on 28 metals, its plasma frequencies missed the measured ones by 13% in the median and were mostly too high, most of all in the magnets Fe and FeSn, at 1.7 and 2.6 times the measured."}, "notes": ["BoltzTraP2 interpolated the bands from 2858 irreducible k-points. The sums over the Fermi surface are at 300 K, without spin–orbit coupling. The plasma frequency is Drude's, unscreened. All electrons are taken to have one mean free path λ, which isn't calculated. Correlations that make electrons heavier are left out."], "structure": {"cell": {"a": 13.335, "b": 9.452, "c": 9.462, "beta": 134.7}, "sites": [["Pd", "4e", 0.25, 0.25, 0], ["Pt", "4f", 0.25, 0.25, 0.5], ["Sb", "4i", 0.1538, 0, 0.8099], ["Sb", "4i", 0.157, 0, 0.5063], ["Sb", "8j", 0.0004, 0.3463, 0.6561], ["Sb", "8j", 0.1533, 0.156, 0.154]], "relaxed_in": "r²SCAN+rVV10", "starting_structure": "a calculated one from the Alexandria database"}, "values": {"plasma_frequency_eV": 3.44, "rms_fermi_velocity_1e5_m_per_s": 4.57, "resistivity_times_mean_free_path_1e-16_ohm_m2": 20.5, "lowest_plasma_frequency_eV": 3.4, "highest_plasma_frequency_eV": 3.51, "resistivity_times_mean_free_path_along_best_axis_1e-16_ohm_m2": 19.7, "resistivity_times_mean_free_path_along_worst_axis_1e-16_ohm_m2": 21.0}, "ground_state": {"method": "r²SCAN+rVV10", "program": "dft", "energy_above_hull_meV_per_atom": 68, "magnetic_order": "none"}, "notes_on_the_results": {"notes": ["The plasma frequency is 3.51 eV at 14° from a, 3.42 along b and 3.40 at 14° from the normal to the ab plane, with a root mean square of 3.44. On their own k-mesh, these sums have 0.57 states per eV and atom at the Fermi level.", "The resistivity times λ is 19.7 × 10⁻¹⁶ Ω m² at 15° from a, 20.8 along b and 21.0 at 15° from the normal to the ab plane, with a harmonic mean of 20.5."]}, "run_times": {"this_property": ["r²SCAN+rVV10 single point with band energies, 11 runs (16 atoms, 105 k-points): from 14 s (bands at 57 k-points) to 4.3 min (bands at 1,062 k-points) on 16 vCPUs, summing to 18 min.", "BoltzTraP2, band interpolation and Boltzmann transport, 5 runs (16 atoms, 6 bands): from 4 s (57 irreducible k-points) to 54 s (2,858 irreducible k-points) on 4 vCPUs (AMD EPYC), summing to 74 s.", "Together these used 4.9 vCPU-hours."]}}